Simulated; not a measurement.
{"formula": "Ca2SiSe4", "space_group": "P2_1/m", "property": "refractive index and optical absorption", "method": {"name": "r²SCAN+rVV10 by independent particles, moved to HSE06's gap, without excitons, local fields, phonons or spin–orbit coupling", "program": "dft", "known_error": "In our tests on 54 crystals with direct gaps over 1.2 eV, it missed the refractive index measured below the gap by 3% on average, while Abbe numbers were about a quarter too high, and absorption near the edge was often only half the measured."}, "notes": ["The onsets share the error of HSE06's gap. In our tests on 150 semiconductors to which it gave 1 to 4 eV, HSE06 missed the measured gap by 0.3 eV on average, and was up to about 1 eV too narrow in ionic ones.", "The remaining notes are on the crystal's structure and ground state.", "The gap in r²SCAN+rVV10 is typically 20 to 30% too narrow, by our tests."], "caution": "The crystal's structure or ground state is in some doubt; see the notes after the results.", "values": {"refractive_index_at_long_wavelengths": 2.4, "electronic_permittivity": 5.76, "refractive_index_at_589_nm": 2.53, "refractive_index_at_589_nm_by_polarisation": {"along b": 2.51, "nearly perpendicular to the bc plane": 2.53, "at 6° from c": 2.56}, "birefringence_at_long_wavelengths": 0.048, "birefringence_at_589_nm": 0.046, "abbe_number": 14, "onset_of_direct_absorption_at_1_per_μm_eV": 3.3, "onset_above_band_gap_eV": 0.51, "onset_of_direct_absorption_at_10_per_μm_eV": 3.96, "direct_absorption_at_589_nm_per_μm": 0, "efficiency_of_an_ideal_solar_cell_0.5_μm_thick_by_direct_absorption_percent": 2.4}, "structure": {"cell": {"a": 6.718, "b": 6.89, "c": 7.949, "beta": 107.34}, "sites": [["Ca", "2e", 0.2286, 0.25, 0.0568], ["Ca", "2e", 0.2432, 0.25, 0.5605], ["Si", "2e", 0.7641, 0.25, 0.1929], ["Se", "2e", 0.5764, 0.25, 0.3854], ["Se", "2e", 0.5821, 0.25, 0.9057], ["Se", "4f", 0.0068, 0.0015, 0.747]], "relaxed_in": "r²SCAN+rVV10", "starting_structure": "a calculated one from the Alexandria database"}, "ground_state": {"method": "r²SCAN+rVV10", "program": "dft", "energy_above_hull_meV_per_atom": 50, "magnetic_order": "none"}, "notes_on_the_results": {"notes": ["Every transition is moved up by 0.43 eV, which makes the least direct gap 2.93 eV, as in HSE06. The band gap in HSE06 is 2.78 eV, and without phonons nothing is absorbed between the two.", "The transition across r²SCAN+rVV10's least direct gap, at Γ, is forbidden or nearly so: its Kane energy 2|p|²/m is under 0.01 eV. The first transition at that point whose mean Kane energy is 1 eV or more lies 0.16 eV higher.", "Direct absorption that is under 1 per μm, but can still matter in a thick piece, begins at the least direct gap of 2.93 eV.", "Some polarisation reaches 1 per μm at 3.08 eV, and at 3.64 eV all of them do, a spread of 0.56 eV. The first polarisation lies along b and the last at 35° from a, 90° apart.", "Up to 10 eV, the mean ε₂, smoothed by 0.1 eV, has peaks of 11 at 5.9 eV and 8.1 at 7.4 eV.", "Sunlight (AM1.5G) offers 3.2 mA/cm² above the band gap of 2.78 eV, of which a film 500 nm thick on a mirror, with no reflection at its front, absorbs 1.1 by direct transitions. With only the radiative loss of a perfect absorber with that gap, a film's efficiency would be 2.4%.", "The remaining notes are on the crystal's structure and ground state.", "Another structure of this formula, one from the Materials Project in space group Pnma, lies 41 meV per atom below the crystal."]}, "run_times": {"this_property": ["HSE06 single point with band energies (14 atoms, 24 k-points, bands at 3 k-points): 32 s on 16 vCPUs (Intel Xeon).", "r²SCAN+rVV10 single point with independent-particle optics (14 atoms, 48 k-points, 24-point k-mesh for the optics, 173 bands, k·p interpolation between the k-points): 77 s on 4 vCPUs (AMD EPYC).", "r²SCAN+rVV10 single point with independent-particle optics (14 atoms, 48 k-points, 1 k-point for the optics, 49 empty bands): 28 s on 4 vCPUs (AMD EPYC).", "Together these used 16 vCPU-minutes."]}}